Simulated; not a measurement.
{"title": "First ligand exchange, on GaN(0001), with OH on three in four of the top Ga atoms and H₂O on the rest: InMe₃ binds at O–H and loses Me as CH₄", "sort": "first ligand exchange", "process": "Steps of this sort occur in a precursor's half-cycle of atomic layer deposition. These molecules and this surface are one of many combinations that were calculated for comparison, and need not be a working process.", "equation": "O–H* + InMe₃ → O–InMe₂* + CH₄", "notation": "A star marks what is bound to the surface. Me is methyl.", "surface": "GaN(0001), with OH on three in four of the top Ga atoms and H₂O on the rest", "molecules": ["InMe₃, trimethylindium (TMIn)", "CH₄, methane"], "series": [{"series": "on several surfaces: InMe₃ binds at X–H and loses Me as CH₄", "what_changes": "the surface", "here": "GaN(0001), with OH on three in four of the top Ga atoms and H₂O on the rest"}, {"series": "on GaN(0001), with OH on three in four of the top Ga atoms and H₂O on the rest: MMe₃ binds at O–H and loses Me as CH₄", "what_changes": "the central atom M", "here": "In"}], "method": {"slab": "The slab was cut from the bulk crystal, with 4 bilayers, and H on three in four of the back's N atoms, which fills its bands. The lowest 2 bilayers and those H are held. The top's arrangement is the lowest in DFT of several that annealing with the learned potential PET-MAD-S proposed. The cell has r²SCAN+rVV10's own lattice constants. The slab is undoped, so the field of the crystal's spontaneous polarisation isn't screened by carriers. For this record DFT relaxed all but the 57 held atoms of the slab's 132 (Ga₄₈N₄₈H₂₄O₁₂), in a periodic cell of 11.01 by 11.01 Å at 120° (1.05 nm²) that is 27.5 Å high.", "dft": "Plane-wave PAW DFT in our DFT code, with a cutoff of 540 eV (around which the plane waves fade out), a 2×2 mesh of k-points shifted from Γ by 0.5 and 0.5 of a step, Gaussian smearing of 0.01 eV and a dipole correction. Each gas is one molecule in a box, at the same cutoff. Structures were converged on r²SCAN+rVV10's own forces, to 0.03 eV/Å unless a doubt says otherwise, by our optimiser, in which a learned potential only chooses the next point. Each energy is then a single point with a search for lower electronic states, magnetic ones included. The values in HSE06-D3(BJ), rev-vdW-DF2, RPBE and ωB97M-V are such single points on r²SCAN+rVV10's structures, and not those methods' own minima or saddles. RPBE has no dispersion term, so can put a state that dispersion binds, as it does a large adsorbed molecule, far too high.", "search": "Paths were searched with the potential PET-MAD (PET-MAD-S 1.6, learned from r²SCAN without spin), with D3(BJ) added. From 32 choices of reacting atoms it relaxed 215 poses with the bonds half made, tried to climb from 32 of them to saddles, and drove the bonds from 20 other starts, and found 39 paths, repeats included. The choices were of these sorts: at an OH₂ bonded to one Ga, with that group's own hydrogen; at an OH bonded to one Ga, with that group's own hydrogen; at an OH₂ bonded to one Ga, with the proton of a neighbour, an OH bonded to one Ga; at an OH bonded to one Ga, with the proton of a neighbour, an OH bonded to one Ga; at an OH₂ bonded to one Ga, with the proton of a neighbour, an OH₂ bonded to one Ga; at an OH bonded to one Ga, with that group's own hydrogen, from a start that also touches an OH₂ bonded to one Ga; at an OH₂ bonded to one Ga, with that group's own hydrogen, from a start that also touches an OH bonded to one Ga. A second learned potential made 192 further searches for saddles and relaxed 200 poses of the adsorbed gas. 8 of the lowest paths were then tried in DFT. The record gives one that runs downhill from the gas if there is one, and otherwise the lowest, preferring those without side reactions. Each saddle has a negative curvature in DFT, and was followed down on both sides. A lower path, or another reaction altogether, may exist. Any barrier between the gas and the path's start wasn't searched for in DFT.", "zero_point_terms": "They are harmonic, from the vibrations of 20 atoms at and around the reacting bonds, with all the others held. Each is for r²SCAN+rVV10's own states, and needn't suit a method whose value is between others.", "warnings": "The optimiser's points go through the program's interface for dynamics, which can warn of a trajectory's energy whenever the search jumps to an unrelated structure. A real change of electronic state at a given structure shows against its single point, and is then listed as a doubt."}, "known_errors": ["This sort of step missed our check against measurements. Against 4 measured apparent activation energies, of silanes with silica's OH and of water with Al–CH₃, with zero-point terms added, r²SCAN+rVV10 was off by 0.27 eV on average (31% of their mean size), and too low in 2. On the same structures the error was 0.26 eV (30%) in HSE06-D3(BJ), 0.28 eV (33%) in rev-vdW-DF2, 0.48 eV (56%) in RPBE. Of 5 differences over 0.3 eV between those cases, r²SCAN+rVV10 had the right sign in 3, and was off by 0.45 eV (55%) on average. One reference was measured in supercritical CO₂, and one is our slope through two measured rates. No barrier of a metal precursor, or on a nitride, was checked. As a rough test of energies, one molecule's ligand exchanges in r²SCAN+rVV10 released this share of a whole cycle's measured heat, which includes the film's condensation: 72% for Al₂O₃.", "In 97 random steps of this kind, searched with one potential, a second search with twice the tries found a path more than 0.1 eV lower, or one with no barrier, in 16, where barriers averaged 0.9 eV. Three slower ones hadn't ended, and neither search can find a mechanism that wasn't among its routes.", "On our structures, mostly of non-metals, VASP's single points repeated 133 of r²SCAN+rVV10's barriers to 0.008 eV on average (1% of their mean size), and 159 reaction energies to 0.012 eV (1%). A finer k-mesh moved such values by under 0.01 eV on average (under 1%), and by 0.17 eV at most.", "Energies are electronic ones, extrapolated to no smearing, with no zero-point, thermal or entropy terms and no spin–orbit coupling. They hold for this slab and coverage, and the slab's size wasn't varied for this case."], "doubts": ["Some of these results are doubtful; see the notes after them."], "reacting_bonds": {"site_and_mechanism": "at an OH₂ bonded to one Ga, with that group's own hydrogen", "bonds_to_form": ["H114–C138", "In133–O113"], "bonds_to_break": ["O113–H114", "In133–C138"]}, "outcome": "One saddle was found on the path.", "values": [{"quantity": "barrier", "definition": "The energy of the saddle less that of the path's start.", "eV": {"r²SCAN+rVV10": 0.27, "HSE06-D3(BJ)": 0.33, "rev-vdW-DF2": 0.3, "RPBE": 0.43, "ωB97M-V": 0.44}, "agreement": "The slab's 4 methods with dispersion span 0.17 eV, or 63% of r²SCAN+rVV10's value.", "zero_point_term_to_add_eV": {"r²SCAN+rVV10": -0.1}}, {"quantity": "saddle's energy from the gas", "definition": "The energy of the saddle less that of the reactants apart. It's negative where the saddle lies below the gas's level.", "eV": {"r²SCAN+rVV10": -0.71, "HSE06-D3(BJ)": -0.65, "rev-vdW-DF2": -0.42, "RPBE": 0.64, "ωB97M-V": -0.5}, "agreement": "The slab's 4 methods with dispersion agree on the sign, and span 0.29 eV, or 41% of r²SCAN+rVV10's value. RPBE, without dispersion, has the opposite sign to r²SCAN+rVV10.", "zero_point_term_to_add_eV": {"r²SCAN+rVV10": -0.05}}, {"quantity": "reverse barrier", "definition": "The energy of the saddle less that of the path's end.", "eV": {"r²SCAN+rVV10": 1.67, "HSE06-D3(BJ)": 1.67, "rev-vdW-DF2": 1.61, "RPBE": 1.7, "ωB97M-V": 1.81}, "agreement": "The slab's 4 methods with dispersion span 0.20 eV, or 12% of r²SCAN+rVV10's value.", "zero_point_term_to_add_eV": {"r²SCAN+rVV10": -0.12}}, {"quantity": "largest rise", "definition": "Each method's own largest rise from one state to a later one, between the reactants and the products, among the states that it calculated. In r²SCAN+rVV10 it's from the path's start to the saddle.", "eV": {"r²SCAN+rVV10": 0.27, "HSE06-D3(BJ)": 0.33, "rev-vdW-DF2": 0.3, "RPBE": 0.64, "ωB97M-V": 0.44}, "agreement": "The slab's 4 methods with dispersion span 0.17 eV, or 63% of r²SCAN+rVV10's value.", "zero_point_term_to_add_eV": {"r²SCAN+rVV10": -0.1}}, {"quantity": "adsorption energy", "definition": "The energy of the path's start less that of the reactants apart. It's negative where the gas binds. The value includes a change of the surface's own, in which O120–H130 parted. Only places near the reacting sites were searched.", "eV": {"r²SCAN+rVV10": -0.97, "HSE06-D3(BJ)": -0.98, "rev-vdW-DF2": -0.72, "RPBE": 0.21, "ωB97M-V": -0.93}, "agreement": "The slab's 4 methods with dispersion agree on the sign, and span 0.26 eV, or 27% of r²SCAN+rVV10's value. RPBE, without dispersion, has the opposite sign to r²SCAN+rVV10.", "zero_point_term_to_add_eV": {"r²SCAN+rVV10": 0.04}}, {"quantity": "reaction energy", "definition": "The energy of the products apart less that of the reactants apart. It's negative where the step releases energy. The surface after was relaxed from this path's end, and may not be in its lowest form.", "eV": {"r²SCAN+rVV10": -2.17, "HSE06-D3(BJ)": -2.12, "rev-vdW-DF2": -1.87, "RPBE": -1.19, "ωB97M-V": -2.09}, "agreement": "The slab's 4 methods with dispersion agree on the sign, and span 0.30 eV, or 14% of r²SCAN+rVV10's value. RPBE, without dispersion, has the same sign as r²SCAN+rVV10.", "zero_point_term_to_add_eV": {"r²SCAN+rVV10": 0.03}}, {"quantity": "reaction energy to the lowest product found", "definition": "The same equation's energy, to the lowest product of a separate search over sites and conformers, which a learned potential proposed and DFT relaxed. No path to that product was calculated. This case's series take this value. Its route or site, before it relaxed: at an OH₂ bonded to one Ga, with that group's own hydrogen. In it O113 is bonded to H119, Ga88 and In133; In133 is bonded to C138, C142, O113 and O131.", "eV": {"r²SCAN+rVV10": -2.28, "HSE06-D3(BJ)": -2.2, "rev-vdW-DF2": -1.97, "RPBE": -1.32, "ωB97M-V": -2.24}, "agreement": "The slab's 4 methods with dispersion agree on the sign, and span 0.31 eV, or 14% of r²SCAN+rVV10's value. RPBE, without dispersion, has the same sign as r²SCAN+rVV10."}, {"quantity": "reaction energy before anything leaves", "definition": "The energy of the path's end less that of the reactants apart.", "eV": {"r²SCAN+rVV10": -2.38, "HSE06-D3(BJ)": -2.31, "rev-vdW-DF2": -2.03, "RPBE": -1.06, "ωB97M-V": -2.3}, "agreement": "The slab's 4 methods with dispersion agree on the sign, and span 0.35 eV, or 15% of r²SCAN+rVV10's value. RPBE, without dispersion, has the same sign as r²SCAN+rVV10.", "zero_point_term_to_add_eV": {"r²SCAN+rVV10": 0.07}}, {"quantity": "desorption energy of what leaves", "definition": "The energy of the products apart less that of the path's end. It includes the surface's relaxation afterwards, and no barrier to it was searched for.", "eV": {"r²SCAN+rVV10": 0.21, "HSE06-D3(BJ)": 0.19, "rev-vdW-DF2": 0.16, "RPBE": -0.12, "ωB97M-V": 0.22}, "agreement": "The slab's 4 methods with dispersion agree on the sign, and span 0.06 eV, or 29% of r²SCAN+rVV10's value. RPBE, without dispersion, has the opposite sign to r²SCAN+rVV10.", "zero_point_term_to_add_eV": {"r²SCAN+rVV10": -0.04}}], "rate_constants": {"about": "log₁₀ of rates in s⁻¹ over one saddle at one site, by harmonic transition-state theory. Each takes its method's energies, and r²SCAN+rVV10's quantum vibrations of the atoms that the zero-point terms cover, with those under 50 cm⁻¹ raised to that. The spread is that of the methods with dispersion. It isn't the whole error, since tunnelling, other paths, anharmonic motion and the other atoms' entropy are left out. None is given where a barrier is too low for the theory, or from a molecule that the method binds by under 3kT. They haven't been checked against measurements, and aren't rates of growth or etching.", "tables": [{"of": "From the gas over the saddle. It's for a free site and an ideal gas at 1 Torr, and holds while adsorbed molecules mostly desorb again. None is given where they would mostly fill the site.", "rates": [{"celsius": 200, "log10_per_second": {"r²SCAN+rVV10": null, "HSE06-D3(BJ)": null, "rev-vdW-DF2": 4.1, "RPBE": -7.2, "ωB97M-V": null}}, {"celsius": 300, "log10_per_second": {"r²SCAN+rVV10": null, "HSE06-D3(BJ)": null, "rev-vdW-DF2": 3.3, "RPBE": -6.1, "ωB97M-V": 3.9}}, {"celsius": 400, "log10_per_second": {"r²SCAN+rVV10": null, "HSE06-D3(BJ)": 4.4, "rev-vdW-DF2": 2.7, "RPBE": -5.2, "ωB97M-V": 3.3}}]}, {"of": "From the path's start over the saddle. The molecule can desorb instead, so this doesn't rank gases by how readily they react.", "rates": [{"celsius": 100, "log10_per_second": {"r²SCAN+rVV10": 10.3, "HSE06-D3(BJ)": 9.4, "rev-vdW-DF2": 9.9, "RPBE": null, "ωB97M-V": 8.0}, "spread_in_decades": 2.3}, {"celsius": 200, "log10_per_second": {"r²SCAN+rVV10": 10.8, "HSE06-D3(BJ)": 10.1, "rev-vdW-DF2": 10.5, "RPBE": null, "ωB97M-V": 9.0}, "spread_in_decades": 1.8}, {"celsius": 300, "log10_per_second": {"r²SCAN+rVV10": 11.1, "HSE06-D3(BJ)": 10.6, "rev-vdW-DF2": 10.9, "RPBE": null, "ωB97M-V": 9.6}, "spread_in_decades": 1.5}, {"celsius": 400, "log10_per_second": {"r²SCAN+rVV10": 11.4, "HSE06-D3(BJ)": 10.9, "rev-vdW-DF2": 11.2, "RPBE": null, "ωB97M-V": 10.1}, "spread_in_decades": 1.3}]}, {"of": "Backwards from the path's end over the saddle. The molecule can desorb instead, so this doesn't rank gases by how readily they react.", "rates": [{"celsius": 100, "log10_per_second": {"r²SCAN+rVV10": -9.7, "HSE06-D3(BJ)": -9.5, "rev-vdW-DF2": -8.7, "RPBE": null, "ωB97M-V": -11.5}, "spread_in_decades": 2.8}, {"celsius": 200, "log10_per_second": {"r²SCAN+rVV10": -5.3, "HSE06-D3(BJ)": -5.2, "rev-vdW-DF2": -4.6, "RPBE": null, "ωB97M-V": -6.7}, "spread_in_decades": 2.1}, {"celsius": 300, "log10_per_second": {"r²SCAN+rVV10": -2.5, "HSE06-D3(BJ)": -2.4, "rev-vdW-DF2": null, "RPBE": null, "ωB97M-V": -3.6}}, {"celsius": 400, "log10_per_second": {"r²SCAN+rVV10": null, "HSE06-D3(BJ)": null, "rev-vdW-DF2": null, "RPBE": null, "ωB97M-V": -1.5}}]}]}, "states": {"about": "All of these are r²SCAN+rVV10's, unless a key names another method. An atom's number is its place in the cell, and a bonded neighbour is any atom within about 1.3 times the sum of the covalent radii, which at a saddle can be a mere contact. Energies count from the surface before the step, with any arriving gas far away. An imaginary wavenumber is from DFT's curvature along a direction that the optimiser's model gave, so its size is a lower limit. Stiff vibrations are the harmonic ones above 1300 cm⁻¹, of the atoms around the reacting bonds alone. A slab's gap and edges are those of the whole thin slab at its k-points, surface states and underside included, so they aren't the material's own. Those points omit Γ, so they can overstate even the slab's gap, and serve only to compare states. Where a molecule has no bound empty level, its LUMO is a state of its box. The dipole is the whole cell's, and is positive where its positive end is on top.", "in_order": [{"state": "the surface before the step", "is": "a minimum", "lengths_Å": {"O113–H114": 0.99}, "stiff_vibrations_per_cm": [1579, 2690, 2865, 3313], "bonded_neighbours_Å": {"O113": "H114 0.99, H119 1.02, Ga88 1.95", "H114": "O113 0.99"}, "bader_charges_e": {"O113": -1.27, "H114": 0.66}, "gap_eV": {"r²SCAN+rVV10": 3.03, "HSE06-D3(BJ)": 3.76}, "band_edges_from_the_vacuum_eV": {"r²SCAN+rVV10": {"highest_filled": -6.6, "lowest_empty": -3.56}, "HSE06-D3(BJ)": {"highest_filled": -7.2, "lowest_empty": -3.44}}, "dipole_e_Å": -1.27}, {"state": "the arriving gas", "is": "a molecule of InC₃H₉", "lengths_Å": {"In133–C138": 2.17}, "bonded_neighbours_Å": {"In133": "C134 2.17, C138 2.17, C142 2.17", "C138": "H139 1.09, H140 1.09, H141 1.09, In133 2.17"}, "bader_charges_e": {"In133": 1.23, "C138": -0.38}, "homo_lumo_gap_eV": {"r²SCAN+rVV10": 4.75, "HSE06-D3(BJ)": 5.39}}, {"state": "the path's start", "is": "a minimum", "energy_eV": -0.97, "lengths_Å": {"H114–C138": 3.13, "In133–O113": 3.78, "O113–H114": 0.98, "In133–C138": 2.19}, "bonded_neighbours_Å": {"O113": "H114 0.98, H119 1.05, Ga88 1.94", "H114": "O113 0.98", "In133": "C134 2.18, C142 2.19, C138 2.19, O115 2.38", "C138": "H139 1.09, H140 1.09, H141 1.09, In133 2.19"}, "bader_charges_e": {"O113": -1.27, "H114": 0.65, "In133": 1.33, "C138": -0.4, "sum over the atoms from the gas": -0.02}, "gap_eV": {"r²SCAN+rVV10": 1.94, "HSE06-D3(BJ)": 2.58}, "dipole_e_Å": -1.51, "other_bonds_since_the_reactants": "O115–In133 and O129–H130 formed, and O120–H130 parted"}, {"state": "the saddle", "is": "a saddle", "energy_eV": -0.71, "lengths_Å": {"H114–C138": 1.48, "In133–O113": 3.14, "O113–H114": 1.17, "In133–C138": 2.34}, "angles_deg": {"O113–H114–C138": 168, "In133–C138–H114": 73, "H114–O113–In133": 41, "C138–In133–O113": 55}, "imaginary_wavenumber_per_cm": 781, "bonded_neighbours_Å": {"O113": "H119 1.00, H114 1.17, Ga88 1.89", "H114": "O113 1.17", "In133": "C142 2.16, C134 2.17, C138 2.34, O115 2.24", "C138": "H141 1.09, H140 1.10, H139 1.10, In133 2.34"}, "bader_charges_e": {"O113": -1.28, "H114": 0.52, "In133": 1.41, "C138": -0.51}, "gap_eV": {"r²SCAN+rVV10": 2.7, "HSE06-D3(BJ)": 3.36}, "dipole_e_Å": -1.24, "other_bonds_since_the_reactants": "O115–In133 and O129–H130 formed, and O120–H130 parted"}, {"state": "the path's end", "is": "a minimum", "energy_eV": -2.38, "lengths_Å": {"H114–C138": 1.09, "In133–O113": 2.19, "O113–H114": 2.84, "In133–C138": 3.56}, "bonded_neighbours_Å": {"O113": "H119 0.99, Ga88 1.88, In133 2.19", "H114": "C138 1.09", "In133": "C142 2.15, C134 2.17, O113 2.19, O115 2.22", "C138": "H114 1.09, H140 1.09, H139 1.09, H141 1.09"}, "bader_charges_e": {"O113": -1.3, "H114": 0.03, "In133": 1.49, "C138": -0.01}, "gap_eV": {"r²SCAN+rVV10": 3.01, "HSE06-D3(BJ)": 3.68}, "dipole_e_Å": -1.13, "other_bonds_since_the_reactants": "O115–In133 and O129–H130 formed, and O120–H130 parted"}, {"state": "the surface after the step", "is": "a minimum", "lengths_Å": {"In133–O113": 2.19}, "bonded_neighbours_Å": {"O113": "H119 0.99, Ga88 1.88, In133 2.19", "In133": "C142 2.15, C134 2.17, O113 2.19, O115 2.21"}, "bader_charges_e": {"O113": -1.3, "In133": 1.49}, "gap_eV": {"r²SCAN+rVV10": 2.99, "HSE06-D3(BJ)": 3.66}, "band_edges_from_the_vacuum_eV": {"r²SCAN+rVV10": {"highest_filled": -6.33, "lowest_empty": -3.34}, "HSE06-D3(BJ)": {"highest_filled": -6.88, "lowest_empty": -3.21}}, "dipole_e_Å": -1.14, "other_bonds_since_the_reactants": "O115–In133 and O129–H130 formed, and O120–H130 parted"}, {"state": "the leaving gas", "is": "a molecule of CH₄", "lengths_Å": {"H114–C138": 1.09}, "bonded_neighbours_Å": {"H114": "C138 1.09", "C138": "H141 1.09, H114 1.09, H139 1.09, H140 1.09"}, "bader_charges_e": {"H114": 0.0, "C138": 0.02}, "homo_lumo_gap_eV": {"r²SCAN+rVV10": 9.74, "HSE06-D3(BJ)": 10.18}}]}, "structures": {"about": "Positions in Å of the reacting groups and the atoms that hold them, with the vacuum along +z. The slab is periodic in its plane, so two bonded atoms may be printed a cell apart. The minima and saddles are r²SCAN+rVV10's.", "the path's start": "Ga88 1.84 3.15 15.31; O113 2.03 2.86 17.22; H114 1.25 2.34 17.53; O115 1.78 6.49 17.27; H119 2.91 2.30 17.36; In133 1.39 5.79 19.52; C134 3.49 5.41 19.96; H135 3.64 5.46 21.05; H136 4.15 6.17 19.52; H137 3.81 4.42 19.65; C138 0.02 4.10 19.80; H139 0.06 3.30 19.06; H140 -1.02 4.43 19.91; H141 0.31 3.64 20.75; C142 0.52 7.74 20.01; H143 0.82 8.01 21.02; H144 0.84 8.53 19.33; H145 -0.58 7.70 20.00", "the saddle": "Ga88 1.86 3.18 15.36; O113 2.24 3.31 17.21; H114 1.53 3.48 18.12; O115 1.77 6.52 17.25; H119 2.99 2.68 17.42; In133 1.54 5.58 19.27; C134 3.59 5.46 19.95; H135 3.60 5.57 21.04; H136 4.20 6.28 19.54; H137 4.06 4.50 19.72; C138 0.69 3.39 19.34; H139 0.27 2.58 18.74; H140 -0.19 3.84 19.82; H141 1.30 2.93 20.13; C142 -0.05 6.84 20.01; H143 -0.10 6.77 21.10; H144 0.11 7.88 19.74; H145 -1.02 6.51 19.61", "the path's end": "Ga88 1.86 3.19 15.39; O113 2.18 3.40 17.23; H114 1.70 1.53 19.31; O115 1.68 6.41 17.25; H119 2.92 2.78 17.44; In133 1.78 4.85 18.82; C134 3.64 5.42 19.79; H135 3.38 5.63 20.83; H136 4.07 6.32 19.36; H137 4.39 4.62 19.80; C138 2.44 1.59 20.10; H139 2.70 0.58 20.42; H140 2.05 2.15 20.95; H141 3.34 2.08 19.72; C142 -0.04 4.30 19.82; H143 0.19 4.14 20.88; H144 -0.80 5.07 19.73; H145 -0.40 3.36 19.40"}, "notes_on_the_results": {"doubts": ["By the path's start, O120–H130 parted too. The equation doesn't show that, and the energies include it."]}, "run_times": ["search for the step's paths with the learned potential PET-MAD and D3(BJ) (145 atoms): 4,452 s on 16 vCPUs (Intel Xeon).", "first guesses at the step's saddles with the learned potential PET-MAD and D3(BJ) (145 atoms): 507 s on 16 vCPUs (AMD EPYC).", "searches for saddles and their ends with a learned potential, and not DFT, 3 runs (145 atoms): 48 to 300 s each on one shared H100.", "turning groups about their bonds, with no energies: 3 s on 4 vCPUs (AMD EPYC).", "relaxations with a learned potential, and not DFT, 2 runs (140 to 145 atoms): 37 to 64 s each on one shared H100.", "checks of the proposed structures with the learned potential PET-MAD and D3(BJ), 2 runs (145 atoms): 55 to 336 s each on 8 vCPUs (AMD EPYC, Intel Xeon).", "r²SCAN+rVV10 relaxation in our DFT code, with the learned potential PET-MAD choosing the steps, 10 runs (132 to 145 atoms): 66 to 340 s each on 16 vCPUs (AMD EPYC, Intel Xeon).", "r²SCAN+rVV10 single point in our DFT code, with a search for lower electronic states, 13 runs (132 to 145 atoms): 119 to 486 s each on 16 vCPUs (AMD EPYC, AMD EPYC 9755, Intel Xeon).", "r²SCAN+rVV10 relaxation of a molecule in our DFT code, with the learned potential PET-MAD choosing the steps, 3 runs (5 to 13 atoms): 15 to 21 s each on 8 vCPUs (AMD EPYC).", "r²SCAN+rVV10 single point of a molecule in our DFT code, with a search for lower electronic states, 3 runs (5 to 13 atoms): 23 to 33 s each on 8 vCPUs (AMD EPYC, AMD EPYC 9755).", "r²SCAN+rVV10 search for saddles and their ends in our DFT code, with the learned potential PET-MAD choosing the steps (145 atoms): 3,212 s on 16 vCPUs (AMD EPYC).", "search for the lowest product with the learned potential PET-MAD and D3(BJ) (145 atoms): 543 s on 16 vCPUs (Intel Xeon).", "relaxations with the learned potential PET-MAD and D3(BJ) (140 atoms): 241 s on 16 vCPUs (Intel Xeon).", "rev-vdW-DF2 single point in our DFT code, with a search for lower electronic states, 2 runs (132 to 140 atoms): 104 to 290 s each on 16 vCPUs (AMD EPYC, Intel Xeon).", "RPBE single point in our DFT code, with a search for lower electronic states, 2 runs (132 to 140 atoms): 122 to 127 s each on 16 vCPUs (AMD EPYC).", "HSE06-D3(BJ) single point in our DFT code, with a search for lower electronic states (140 atoms): 1,426 s on 16 vCPUs (Intel Xeon).", "ωB97M-V single point in our DFT code, with a search for lower electronic states (140 atoms): 3,510 s on 16 vCPUs (AMD EPYC).", "rev-vdW-DF2 single point of a molecule in our DFT code, with a search for lower electronic states, 2 runs (5 to 13 atoms): 19 to 50 s each on 8 vCPUs (AMD EPYC, Intel Xeon).", "RPBE single point of a molecule in our DFT code, with a search for lower electronic states, 2 runs (5 to 13 atoms): 10 to 12 s each on 8 vCPUs (AMD EPYC).", "HSE06-D3(BJ) single point of a molecule in our DFT code, with a search for lower electronic states, 2 runs (5 to 13 atoms): 17 to 27 s each on 8 vCPUs (AMD EPYC).", "ωB97M-V single point of a molecule in our DFT code, with a search for lower electronic states, 2 runs (5 to 13 atoms): 50 to 71 s each on 8 vCPUs (AMD EPYC).", "HSE06-D3(BJ) single point in our DFT code, with a search for lower electronic states (132 atoms): 22 s on one H200.", "ωB97M-V single point in our DFT code, with a search for lower electronic states (132 atoms): 54 s on one H200.", "rev-vdW-DF2 single points on 4 structures in our DFT code, with a search for lower electronic states (145 atoms): 833 s on 16 vCPUs (Intel Xeon).", "RPBE single points on 4 structures in our DFT code, with a search for lower electronic states (145 atoms): 390 s on 16 vCPUs (AMD EPYC).", "HSE06-D3(BJ) single points on 4 structures in our DFT code, with a search for lower electronic states (145 atoms): 3,483 s on 16 vCPUs (AMD EPYC).", "ωB97M-V single points on 4 structures in our DFT code, with a search for lower electronic states (145 atoms): 14,048 s on 16 vCPUs (AMD EPYC).", "r²SCAN+rVV10 force constants by finite differences in our DFT code, 5 runs (132 to 145 atoms): 1,370 to 4,184 s each on 16 vCPUs (AMD EPYC, Intel Xeon).", "r²SCAN+rVV10 force constants by finite differences in our DFT code, 2 runs (5 to 13 atoms): 90 to 747 s each on 8 vCPUs (AMD EPYC, Intel Xeon)."]}